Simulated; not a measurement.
{"material": "amorphous Sn₅₈Zr₂₆In₁₆ oxide", "family": "amorphous oxide semiconductors", "design": {"base": "Sn", "second": "Zr", "second_percent": 26, "third": "In", "third_percent": 16, "fourth": null, "fourth_percent": 0}, "nominal_atomic_percent": {"In": 5.48, "O": 65.75, "Sn": 19.86, "Zr": 8.9}, "method": "One cell of this glass, which learned potentials quenched from the melt and DFT then relaxed. One cell's values scatter about the glass's. Springs kept the hot anions from pairing. So fast a quench leaves more disorder than a real glass has, and the composition may really crystallise or unmix. VASP then calculated the cells in r²SCAN+rVV10 at one k-point, without spin. A cell counts as relaxed if no force is over 0.15 eV/Å. A learned potential proposes how the ions follow a strain or a field, and directions in which it slides are pinned. That can leave one cell's modulus a fifth too high. The moduli are Voigt's averages, an upper bound. Neighbours are counted within 1.32 times the cation's usual distance to its three nearest anions, and their means are over the cations. The mean bond length averages each kind of bond's median. The formation energy is from the elements' crystals and molecules, whose runs had their own cutoff and k-meshes, with no correction. The electrons' responses are plain r²SCAN's. The spectrum is of independent electrons on a finer mesh, with the empty bands raised by HSE06's shift. Tauc's line is fitted where α is 30,000 to 200,000 per cm, and no gap is given where it ends well below the cells' lowest transitions. The index is at 633 nm, from ε∞ in a finite field, with that spectrum's dispersion.", "check_against_measurements": {"summary": "Against measurements on dense films and bulk glasses of oxides and oxynitrides, this method's mean error, and its root-mean-square error in a change, were: density 1% low and 5% (45 cases); Young's modulus 18% low and 21% (29 cases); index 1% high and 3% (34 cases); dielectric constant κ 3% low and 37% (76 cases); Tauc gap 13% low and 23% (31 cases, and 1 with no value). Over amorphous materials of all sorts, they were 1% high and 2% for 50 bond lengths, and 1% high and 13% for 53 coordination numbers. No formation energy or thermal conductivity was compared.", "properties": {"density": {"bar": "met", "least_change_taken_as_resolved": "12%"}, "Young's modulus": {"bar": "missed, with an error in a change of 21% (23% among films), against a bar of 11% and 64% for predicting no change", "least_change_taken_as_resolved": "26%"}, "refractive index": {"bar": "missed, with an error in a change of 4.1% among films, against a bar of 3.5% and 19% for predicting no change", "least_change_taken_as_resolved": "7%"}, "dielectric constant κ": {"bar": "missed, with an error in a change of 37% (45% among films), against a bar of 15% and 90% for predicting no change", "least_change_taken_as_resolved": "57%"}, "mean bond length": {"bar": "missed, with an error in a change of 2.7% among films, against a bar of 2% and 22% for predicting no change", "least_change_taken_as_resolved": "4%"}, "mean coordination number": {"bar": "missed, with an error in a change of 13% (15% among films), against a bar of 10% and 69% for predicting no change", "least_change_taken_as_resolved": "17%"}}}, "atoms_in_the_cell": {"In": 6, "O": 67, "Sn": 20, "Zr": 9}, "density_g_per_cm3": 6.055, "youngs_modulus_gpa": 129.107, "mean_coordination": 5.943, "mean_bond_length_angstrom": 2.101, "formation_energy_ev_per_atom": -2.227, "bulk_modulus_gpa": 102.55, "shear_modulus_gpa": 50.035, "failures": [], "structure_from_the_learned_potential": {"cubic_cell_side_angstrom": 11.093, "positions_angstrom": {"In": [[8.875, 8.39, 2.334], [8.781, 5.704, 10.718], [7.56, 7.05, 5.243], [6.433, 6.283, 8.029], [6.235, 10.658, 2.324], [2.149, 1.799, 10.379]], "O": [[2.299, 5.551, 1.219], [10.434, 8.343, 1.01], [1.568, 10.935, 6.413], [6.623, 3.0, 3.097], [4.431, 8.517, 1.537], [7.363, 1.713, 9.414], [3.296, 6.798, 3.844], [8.29, 9.929, 9.118], [9.866, 0.996, 8.373], [9.131, 1.226, 0.774], [1.4, 0.566, 8.885], [4.736, 8.625, 10.078], [4.203, 6.204, 7.951], [2.711, 2.293, 6.925], [7.231, 4.307, 7.919], [7.252, 0.255, 4.006], [10.058, 0.228, 5.902], [7.082, 6.673, 9.968], [7.983, 6.552, 1.426], [2.571, 8.914, 8.364], [10.061, 10.188, 2.915], [6.728, 5.296, 4.21], [9.741, 4.734, 9.045], [7.11, 8.974, 1.493], [2.44, 10.811, 4.046], [5.607, 5.709, 1.624], [4.033, 10.923, 2.081], [1.369, 3.097, 8.689], [4.741, 11.01, 6.535], [5.851, 3.401, 0.42], [8.409, 6.479, 7.066], [0.534, 6.492, 3.042], [1.572, 6.934, 6.373], [6.006, 2.444, 5.602], [5.734, 7.232, 6.195], [0.328, 8.887, 5.01], [2.054, 10.576, 0.134], [3.9, 4.206, 2.893], [8.817, 4.075, 1.21], [0.74, 0.892, 2.302], [0.9, 1.736, 5.03], [7.852, 9.127, 6.086], [9.543, 2.478, 3.645], [3.325, 8.718, 5.532], [1.358, 4.925, 4.993], [3.465, 3.602, 10.037], [4.084, 4.679, 5.928], [10.836, 3.418, 6.792], [9.196, 7.447, 4.107], [3.983, 0.714, 9.966], [4.361, 6.179, 10.687], [3.033, 2.45, 1.105], [0.359, 2.973, 11.085], [0.685, 3.627, 2.814], [7.41, 0.485, 6.798], [9.813, 5.125, 5.187], [1.998, 5.598, 8.95], [8.455, 2.825, 6.236], [3.811, 2.004, 4.193], [1.696, 8.871, 2.241], [1.661, 8.031, 10.523], [6.022, 0.171, 0.346], [10.842, 5.836, 0.027], [10.639, 10.516, 10.66], [5.444, 9.459, 3.981], [10.96, 9.279, 7.854], [5.089, 2.735, 8.4]], "Sn": [[5.094, 3.779, 4.427], [9.119, 4.579, 7.101], [11.041, 3.478, 4.746], [7.26, 4.798, 2.291], [9.066, 10.31, 7.328], [1.58, 8.93, 6.615], [5.559, 1.887, 10.315], [6.844, 2.341, 7.493], [0.327, 10.171, 1.386], [8.898, 0.454, 10.078], [1.039, 9.797, 9.484], [2.145, 5.129, 3.184], [4.137, 10.189, 0.117], [7.782, 2.085, 4.519], [3.227, 7.245, 9.429], [2.745, 1.296, 2.645], [3.746, 6.723, 5.886], [3.23, 0.813, 5.727], [0.518, 4.546, 9.773], [6.31, 10.307, 5.605]], "Zr": [[4.114, 4.453, 0.709], [11.082, 6.764, 4.893], [5.922, 7.402, 0.53], [0.942, 7.123, 1.089], [0.52, 1.564, 7.323], [3.306, 3.896, 8.032], [10.262, 2.657, 1.579], [0.197, 10.893, 4.429], [3.463, 8.927, 3.357]]}}, "structure_relaxed_by_dft": {"cubic_cell_side_angstrom": 11.077, "positions_angstrom": {"In": [[8.849, 8.357, 2.312], [8.775, 5.694, 10.694], [7.534, 6.979, 5.182], [6.419, 6.279, 8.009], [6.249, 10.685, 2.336], [2.163, 1.793, 10.378]], "O": [[2.284, 5.536, 1.206], [10.405, 8.326, 0.984], [1.555, 10.919, 6.407], [6.592, 2.903, 3.06], [4.402, 8.525, 1.513], [7.371, 1.761, 9.429], [3.283, 6.793, 3.823], [8.255, 9.92, 9.132], [9.854, 0.991, 8.383], [9.102, 1.194, 0.815], [1.413, 0.57, 8.876], [4.749, 8.637, 10.055], [4.199, 6.197, 7.926], [2.715, 2.297, 6.907], [7.21, 4.299, 7.901], [7.265, 0.239, 4.043], [10.016, 0.219, 5.896], [7.062, 6.655, 9.945], [7.925, 6.511, 1.404], [2.59, 8.927, 8.347], [10.035, 10.165, 2.908], [6.723, 5.209, 4.143], [9.735, 4.724, 9.024], [7.084, 8.973, 1.496], [2.429, 10.805, 4.035], [5.542, 5.744, 1.648], [4.037, 10.933, 2.085], [1.395, 3.097, 8.694], [4.729, 10.987, 6.534], [5.913, 3.493, 0.459], [8.391, 6.459, 7.027], [0.517, 6.481, 3.031], [1.589, 6.921, 6.364], [6.007, 2.438, 5.599], [5.723, 7.192, 6.14], [0.328, 8.869, 5.006], [2.073, 10.564, 0.13], [3.889, 4.192, 2.891], [8.811, 4.044, 1.176], [0.733, 0.898, 2.284], [0.89, 1.726, 5.028], [7.829, 9.074, 6.107], [9.533, 2.478, 3.638], [3.32, 8.713, 5.514], [1.349, 4.926, 4.993], [3.522, 3.585, 10.039], [4.072, 4.665, 5.907], [10.83, 3.424, 6.798], [9.187, 7.446, 4.1], [4.014, 0.748, 9.977], [4.346, 6.197, 10.664], [3.062, 2.454, 1.108], [0.372, 2.969, 0.002], [0.713, 3.599, 2.813], [7.37, 0.458, 6.846], [9.782, 5.106, 5.169], [2.013, 5.585, 8.962], [8.453, 2.799, 6.237], [3.809, 2.003, 4.199], [1.673, 8.867, 2.237], [1.65, 8.024, 10.487], [6.053, 0.232, 0.365], [10.827, 5.83, 0.033], [10.628, 10.519, 10.643], [5.439, 9.46, 3.971], [10.943, 9.246, 7.862], [5.088, 2.73, 8.391]], "Sn": [[5.095, 3.759, 4.415], [9.102, 4.563, 7.089], [11.031, 3.473, 4.744], [7.162, 4.683, 2.164], [9.037, 10.277, 7.333], [1.582, 8.917, 6.611], [5.57, 1.952, 10.338], [6.835, 2.326, 7.493], [0.316, 10.162, 1.381], [8.863, 0.461, 10.085], [1.044, 9.789, 9.474], [2.139, 5.118, 3.182], [4.162, 10.2, 0.117], [7.777, 2.081, 4.511], [3.23, 7.258, 9.4], [2.734, 1.314, 2.65], [3.733, 6.71, 5.859], [3.218, 0.804, 5.724], [0.521, 4.538, 9.77], [6.301, 10.267, 5.623]], "Zr": [[4.085, 4.49, 0.711], [11.051, 6.756, 4.886], [5.925, 7.409, 0.525], [0.942, 7.126, 1.086], [0.511, 1.567, 7.328], [3.317, 3.898, 8.011], [10.251, 2.637, 1.582], [0.177, 10.873, 4.422], [3.462, 8.944, 3.345]]}}, "run_times": ["melt and quench on the learned potential PET-MAD-S 1.6 (with VASP's single points, to correct its pressure), 6 runs (97 to 102 atoms): 3,176 to 8,652 s each on 16 vCPUs (AMD EPYC).", "r²SCAN+rVV10 relaxation in VASP, 6 runs (97 to 102 atoms): 425 to 1,098 s each on 16 vCPUs (AMD EPYC, Intel Xeon).", "r²SCAN response to a field in VASP, 4 runs (97 to 102 atoms): 1,581 to 2,561 s each on 16 vCPUs (AMD EPYC, Intel Xeon).", "r²SCAN+rVV10 force constants in VASP, 4 runs (97 to 102 atoms): 1,029 to 1,400 s each on 16 vCPUs (AMD EPYC, Intel Xeon).", "r²SCAN+rVV10 elastic constants in VASP, 6 runs (97 to 102 atoms): 1,147 to 1,973 s each on 16 vCPUs (AMD EPYC, Intel Xeon).", "HSE06 levels in VASP, 4 runs (97 to 102 atoms): 301 to 533 s each on 16 vCPUs (AMD EPYC).", "r²SCAN optical spectrum in VASP, 4 runs (97 to 102 atoms): 930 to 2,919 s each on 16 vCPUs (AMD EPYC, Intel Xeon)."]}